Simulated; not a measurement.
{"formula": "RbSc(SeO3)2", "space_group": "P6_3mc", "property": "Seebeck coefficient against doping and temperature", "of": {"carriers": "electrons"}, "method": {"name": "Boltzmann equation at a constant relaxation time, on HSE06's bands with spin–orbit coupling, as our own script fitted them to its levels and r²SCAN's", "program": "The DFT code and BoltzTraP2 26.3.1", "known_error": "In our only tests with gaps over 1 eV in r²SCAN, on three oxides and TiCoSb, whose gaps reach 2.2 eV, it fell short of all 14 measured coefficients, typically by a third."}, "notes": ["BoltzTraP2 interpolated the bands from 72 k-points that symmetry leaves distinct, and misses further points near the edges by about 2 meV.", "Each mass is that of one parabolic band with as many electrons and the same conductivity or Seebeck coefficient.", "The values without an axis are for grains of all orientations side by side.", "While one sign of carrier conducts, the coefficient depends on how the relaxation time changes with energy, and not on its length. The second set of values has scattering in proportion to the density of states, which in doped crystals missed measurements by more, nearly always falling short, and sometimes had the wrong sign.", "Doping only moves the Fermi level in the static crystal's bands, which is crude at 10²¹ per cm³. Phonon drag and polarons are left out, and whether the crystal can be so doped or so heated isn't calculated.", "The remaining notes are on the crystal's structure and ground state.", "The gap in r²SCAN is typically 20 to 30% too narrow, by our tests."], "caution": "Some of these results are doubtful; see the notes after them.", "values": {"net_doping_per_cm3": [1e+18, 1e+19, 1e+20, 1e+21], "seebeck_coefficient_microvolt_per_K": {"300 K": [-733, -535, -338, -152], "600 K": [-790, -592, -394, -194], "900 K": [-812, -614, -416, -215]}, "seebeck_coefficient_with_scattering_by_density_of_states_microvolt_per_K": {"300 K": [-663, -465, -274, -116], "600 K": [-761, -563, -366, -176], "900 K": [-798, -600, -402, -205]}, "seebeck_coefficient_by_axis_microvolt_per_K": {"a": {"300 K": [-736, -538, -341, -153], "600 K": [-791, -593, -394, -195], "900 K": [-812, -613, -415, -214]}, "c": {"300 K": [-674, -476, -279, -93], "600 K": [-766, -568, -370, -184], "900 K": [-839, -641, -444, -256]}}, "conductivity_over_relaxation_time_1e18_per_ohm_m_s": {"300 K": [0.018, 0.18, 1.8, 16], "600 K": [0.014, 0.14, 1.4, 13], "900 K": [0.011, 0.11, 1.1, 10]}, "conductivity_over_relaxation_time_by_axis_1e18_per_ohm_m_s": {"a": {"300 K": [0.026, 0.26, 2.5, 24], "600 K": [0.02, 0.2, 2.0, 19], "900 K": [0.016, 0.16, 1.6, 15]}, "c": {"300 K": [0.0023, 0.023, 0.22, 1.4], "600 K": [0.0012, 0.012, 0.12, 0.99], "900 K": [0.00096, 0.0096, 0.095, 0.88]}}, "fermi_level_above_the_conduction_band_bottom_eV": {"300 K": [-0.15, -0.09, -0.03, 0.04], "600 K": [-0.37, -0.25, -0.13, 0.0], "900 K": [-0.6, -0.42, -0.24, -0.05]}, "conductivity_mass_in_electron_masses": {"300 K": [1.6, 1.6, 1.6, 1.7], "600 K": [2.0, 2.0, 2.0, 2.2], "900 K": [2.6, 2.6, 2.6, 2.8]}, "seebeck_mass_in_electron_masses": {"300 K": [6.4, 6.4, 6.4, 6.2], "600 K": [5.0, 5.0, 4.9, 4.6], "900 K": [3.9, 3.9, 3.9, 3.6]}, "highest_power_factor_over_relaxation_time_1e10_W_per_m_K2_s": {"300 K": 38, "600 K": 49, "900 K": 47}, "doping_at_that_power_factor_per_cm3": {"300 K": 8e+20, "600 K": 1e+21, "900 K": 1e+21}, "seebeck_coefficient_at_that_power_factor_microvolt_per_K": {"300 K": -166, "600 K": -194, "900 K": -215}, "gap_of_these_bands_eV": 5.93}, "structure": {"cell": {"a": 5.622, "c": 12.263}, "sites": [["Rb", "2b", "1/3", "2/3", 0], ["Sc", "2b", "1/3", "2/3", 0.3092], ["Se", "2a", 0, 0, 0.3441], ["Se", "2b", "1/3", "2/3", 0.6527], ["O", "6c", 0.1559, 0.8441, 0.4084], ["O", "6c", 0.4904, 0.5096, 0.7119]], "relaxed_in": "r²SCAN", "starting_structure": "a measured one from the Crystallography Open Database"}, "ground_state": {"method": "r²SCAN", "program": "dft", "energy_above_hull_meV_per_atom": 0, "magnetic_order": "none"}, "notes_on_the_results": {"notes": ["The bands are r²SCAN's, corrected by a fit to HSE06's own levels at 48 k-points. Near the edges the fit misses a point that is left out of it by about 17 meV, on average.", "The bands have a gap of 5.93 eV, against a gap of 4.72 eV in r²SCAN with spin–orbit coupling.", "Within 0.3 eV of their bottom, the conduction bands have minima at M (3 valleys), at Γ (one valley, 0.01 eV higher), at A (one valley, 0.02 eV higher), at M (3 valleys, 0.03 eV higher) and further off at other points. Near the valence band's top the fit misses one of HSE06's own levels by 106 meV. Valleys with a barrier of under 15 meV between them count as one.", "The highest power factor is sought among the dopings of 10¹⁷ to 10²¹ per cm³ that give the coefficient the carriers' own sign, and leave the Fermi level within 0.5 eV of the gap. At 600 and 900 K it is still rising at one of those limits."]}, "run_times": {"this_property": ["r²SCAN+SOC single point with band energies, 5 runs (20 atoms, 32 k-points): from 14 s (bands at 3 k-points) to 67 s (bands at 75 k-points) on 16 vCPUs (AMD EPYC), summing to 2.3 min.", "Gaussian-process model of a hybrid's correction to the bands, 4 runs: 1 to 3 s each on 4 vCPUs (Intel Xeon), summing to 8 s.", "HSE06+SOC single point with band energies, 6 runs (20 atoms, 18 k-points, light settings): from 2.2 min (bands at 6 k-points) to 3.8 min (bands at 9 k-points) on 32 vCPUs (AMD EPYC), summing to 18 min.", "BoltzTraP2, band interpolation and Boltzmann transport (20 atoms, 44 bands, 72 irreducible k-points): 8 s on 4 vCPUs (Intel Xeon).", "BoltzTraP2, band interpolation and search for valleys (20 atoms, 44 bands, 72 irreducible k-points): 2 s on 4 vCPUs (Intel Xeon).", "Together these used 10 vCPU-hours."]}}